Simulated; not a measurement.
{"property": "capture of carriers at a defect's level", "host": "zinc-blende GaAs", "formula": "GaAs", "space_group": "F-43m", "defect": "N on a site of As next to Sn on a site of Ga", "symbol": "N_As–Sn_Ga", "level": "(+1/0)", "series": ["Capture at the levels of N_As–Sn_Ga in zinc-blende GaAs", "Capture at the (+1/0) level of N_As in zinc-blende GaAs, alone and with a neighbouring defect", "Capture at the (+1/0) level of Sn_Ga in zinc-blende GaAs, alone and with a neighbouring defect"], "method": "Every value is calculated by DFT, and not measured, in our plane-wave PAW DFT code. Each is under its method's name: the screened hybrid HSE06; DD-r²SCAN, which is r²SCAN with a share of 1/ε∞ = 0.086 of unscreened exact exchange; the middle-range hybrid HISS; or plain r²SCAN, whose gap is too narrow. The cell has 216 sites, on r²SCAN's lattice, with one mean-value k-point and smooth cutoffs centred on 480 eV (HSE06 and HISS) and 510 eV (DD-r²SCAN and r²SCAN). The defect's runs and the band edges take large frozen cores for As. Each charge's start came from a search of many sites, shapes and spins in r²SCAN and HSE06, on an earlier build. HSE06 relaxed those starts. To find two states that a downhill path joins, one charge's structure is then given the other charge and relaxed. Each method relaxed both states at those spins, and followed each along the line through the minima, with closed shells kept unpolarised. Lower electronic states were searched for at both minima's structures, and not at the other points. The points take a looser SCF tolerance than the default, which moved a test's energy by under 0.2 meV. Where the carrier leaves its orbital on the defect, the difference of the two curves is extended as a straight line. Levels have Kumagai and Oba's correction (Phys. Rev. B 89, 195205), and count from that method's own band edges. The ions beyond the cell are added, as a second vibration that a point charge displaces, to the relaxation energies, Huang–Rhys factors, light, barriers and cross-sections. Cross-sections follow Alkauskas, Yan and Van de Walle (Phys. Rev. B 90, 075202), on each method's anharmonic curves. All take HSE06's electron–phonon coupling with the bands within 26 meV of the edge, uncorrected for the cell's charge, and a point charge's Sommerfeld factor at HSE06's harmonic mean mass. That analysis is by our own code. There is no spin–orbit coupling, dispersion term, vibrational entropy or narrowing of the gap by vibrations.", "lab_check": {"result": "This kind missed most of the marks that were set before it was compared with measurements. Only its levels passed. The figures are HSE06's, mostly for Si, Ge and GaN, and no gate oxide or silicon nitride was checked.", "levels": "Passed in HSE06 and DD-r²SCAN, and missed in the other two. 55 of 57 were found, and missed by 0.13 eV on average (10% of the gap), and by up to 0.67. DD-r²SCAN's missed by 0.13, HISS's by 0.18 and r²SCAN's by 0.28. Differences within a host missed by 0.14 eV, which is 90% of their mean size, though those over 0.2 eV had the right sign in 93% of pairs. The only three in oxides (Ga₂O₃ and ZnO) were all about 0.4 eV too shallow (34 to 71% of their depth). HSE06's gaps of GaN and AlN are 8% too narrow, and the other hybrids' 5 to 16% too wide. Oxides' gaps may be further off.", "relaxation_energies": "Missed. 20 were too large by 0.17 eV on average (53% of the measured mean), as an offset and not a factor, and the other hybrids' were larger still. In GaN about 0.07 eV of that comes from how the measured ones are defined. Changes within a host were good to 28%, and those over 0.1 eV had the right sign in 96% of pairs. Ten phonon energies were 37% too low, largely as they leave out the ions beyond the cell.", "light": "Missed. All 16 energies were too low, by 0.45 eV on average (17%; DD-r²SCAN's missed by 12% and HISS's by 11%) and by up to 1.3 in ZnO, though changes over 0.2 eV within a host all had the right sign. Ten widths in GaN were within 11% on average, but their order was unreliable.", "cross_sections": "Missed badly. 30 of 44 got a value. The 16 that release under three times their relaxation energy were off by a median factor of 10, and by up to 10⁵. The other 14 were off by a median factor of about 6,000, and by up to 10¹⁰ or more, nearly all too low, as were all 7 at attractive centres.", "barriers": "Missed. The cross-sections' own had a value for only 11, which missed by 0.02 eV on average, or as much as their size. Of the 16 classical barriers on the curves, 8 were under 0.1 eV, and the rest were 0.12 to 2.3 eV. So a high barrier or a small cross-section here doesn't show that the real capture is slow."}, "known_error": "A random sample, of 69 levels of 25 defects, was repeated in HSE06 in a cell about twice as large, at one k-point. In gaps over 2 eV the levels moved by 0.3% of the gap on average, the relaxation energies by 1.5% of their mean and the barriers by 5% of theirs. In narrower gaps those were 1.3%, 7% and 27%, the last mostly in a few cases. Cross-sections typically moved under twofold, but at worst by over 10⁵ (in Ge). By the later, fuller set of those repeats, about one in nine distances between the minima, and one in seven Huang–Rhys factors, moved by 10% or more. Searching 26 crossings in all coordinates changed their barriers by about 20% of their mean, and lowered 5 by over 0.1 eV. In a small cell, VASP's HSE06 repeated 172 sums of the two relaxation energies to 0.3% of their mean in the wider gaps, and to 0.5% in the narrower. In one more it ended in another electronic state, and was 55% higher. A barrier that rests on an extended curve is rough. Searching 61 defects again, with three times the random moves, found a lower state at 7 of their 183 stable charges (4%).", "definitions": "Q is the mass-weighted distance along the straight line from the higher charge's minimum (x = 0) to the lower's (x = 1). A charge's relaxation energy is its energy at the other's structure above its own minimum. Its phonon energy is from the cell's curvature along Q about that minimum, and its Huang–Rhys factor counts the phonons in its relaxation. A barrier on the curves is the least classical energy at which the two states meet, with the carrier at its band's edge. Tunnelling or a crossing off the line can make a real activation energy far lower, and a repulsive centre's field adds to it. Marcus's is (released − λ)²/4λ, for the mean relaxation energy λ, where the two are within twofold. A capture is inverted if it releases more than the final charge's relaxation energy. Light's energies are vertical ones, between the level and that band's edge. They're given where they lie in the gap and both charges keep the carrier on the defect, and don't show that it glows. A width is at half height, for a Gaussian. It takes one vibration along the line for all those in the cell, and so is narrower than they would give wherever soft and stiff ones both take part. A cross-section is for direct capture by many phonons alone, into one final structure, and is the coefficient over √(3kT/m), with the density-of-states mass. It leaves out capture through excited or hydrogen-like states, other vibrations, Auger capture and light, so a real one can be far larger. The carrier is taken to be in its band, though many oxides trap holes by themselves. A host's atom between the sites, with an empty site beside it, has sometimes just swung aside by about 1 Å, with its bonds whole. A small v is a vacancy.", "notes_with_values_in_HSE06_unless_they_name_another_method": ["Some of these results are doubtful; see the notes after them."], "band_gap_eV": {"HSE06": 1.35, "DD-r²SCAN": 1.35, "HISS": 1.72, "r²SCAN": 0.96}, "level_above_valence_band_eV": {"HSE06": 1.02, "DD-r²SCAN": 0.96, "HISS": 1.22, "r²SCAN": 0.75}, "distance_between_the_minima_u½Å": {"HSE06": 2.73, "DD-r²SCAN": 2.79, "HISS": 2.99, "r²SCAN": 2.61}, "longest_move_of_an_atom_Å": {"HSE06": 0.26, "DD-r²SCAN": 0.28, "HISS": 0.32, "r²SCAN": 0.24}, "part_of_each_relaxation_energy_from_ions_beyond_the_cell_eV": 0.01, "states": [{"charge": 1, "net_spin_μB": 0, "structure_in_HSE06": "One N lies on a 4-fold site of As, with 3 Ga at 2.09 Å and 1 Sn at 2.20 Å. One Sn lies 0.32 Å from a 4-fold site of Ga, with 1 N at 2.20 Å and 3 As at 2.63 Å. Those two atoms are 2.20 Å apart.", "relaxation_energy_eV": {"HSE06": 0.34, "DD-r²SCAN": 0.37, "HISS": 0.51, "r²SCAN": 0.3}, "phonon_energy_meV": {"HSE06": 20, "DD-r²SCAN": 21, "HISS": 24, "r²SCAN": 20}, "Huang_Rhys_factor": {"HSE06": 16.0, "DD-r²SCAN": 17.0, "HISS": 21.0, "r²SCAN": 15.0}}, {"charge": 0, "net_spin_μB": 1, "structure_in_HSE06": "One N lies 0.32 Å from a 4-fold site of As, with 3 Ga at 2.01 to 2.02 Å and 1 Sn at 2.40 Å. One Sn lies 0.38 Å from a 4-fold site of Ga, with 1 N at 2.40 Å and 3 As at 2.67 Å. Those two atoms are 2.40 Å apart.", "relaxation_energy_eV": {"HSE06": 0.19, "DD-r²SCAN": 0.21, "HISS": 0.26, "r²SCAN": 0.17}, "phonon_energy_meV": {"HSE06": 15, "DD-r²SCAN": 15, "HISS": 16, "r²SCAN": 14}, "Huang_Rhys_factor": {"HSE06": 12.0, "DD-r²SCAN": 13.0, "HISS": 16.0, "r²SCAN": 11.0}}], "electron_capture": {"reaction": "N_As–Sn_Ga(+1) + e⁻ → N_As–Sn_Ga(0)", "centre": "attractive", "energy_released_eV": {"HSE06": 0.33, "DD-r²SCAN": 0.39, "HISS": 0.5, "r²SCAN": 0.21}, "barrier_rests_on_an_extended_curve_in": "HSE06, DD-r²SCAN, HISS and r²SCAN", "barrier_on_the_curves_eV": {"HSE06": 0.05, "DD-r²SCAN": 0.09, "HISS": 0.15, "r²SCAN": 0.01}, "Marcus's_barrier_eV": {"HSE06": 0.0, "DD-r²SCAN": 0.01, "HISS": 0.01, "r²SCAN": 0.0}, "emitted_light_eV": {"HSE06": 0.14, "DD-r²SCAN": 0.18, "HISS": 0.24}, "its_width_at_0_K_eV": {"DD-r²SCAN": 0.11, "HISS": 0.12}, "absorbed_light_that_frees_the_carrier_eV": {"HSE06": 0.67, "DD-r²SCAN": 0.76, "HISS": 1.01, "r²SCAN": 0.51}, "doubts_on_the_cross_section": "A value over 7.0e-13 cm² passes what s-wave scattering allows at 300 K, so it only shows that the capture is very fast.", "direct_multiphonon_cross_section_at_300_K_cm²": {"HSE06": 3.3e-13, "DD-r²SCAN": 1.3e-13, "HISS": 3.1e-14, "r²SCAN": 1e-12}, "its_range_among_the_hybrids_in_decades": 1.0, "in_HSE06": {"coupling_eV_per_u½Å": 0.093, "coupling_taken_at": "N_As–Sn_Ga(0)", "Sommerfeld_factor_at_300_K": 3.2, "coefficient_at_300_K_cm³_per_s": 1.6e-05, "cross_section_cm²": {"150 K": 3.2e-13, "450 K": 3.2e-13}, "its_activation_energy_near_300_K_eV": 0.0}}, "hole_capture": {"reaction": "N_As–Sn_Ga(0) + h⁺ → N_As–Sn_Ga(+1)", "centre": "neutral", "energy_released_eV": {"HSE06": 1.02, "DD-r²SCAN": 0.96, "HISS": 1.22, "r²SCAN": 0.75}, "barrier_rests_on_an_extended_curve_in": "HSE06, DD-r²SCAN and HISS", "barrier_on_the_curves_eV": {"HSE06": 0.23, "DD-r²SCAN": 0.18, "HISS": 0.2, "r²SCAN": 0.12}, "Marcus's_barrier_eV": {"HSE06": 0.53, "DD-r²SCAN": 0.39, "HISS": 0.45, "r²SCAN": 0.28}, "emitted_light_eV": {"HSE06": 0.68, "DD-r²SCAN": 0.59, "HISS": 0.71, "r²SCAN": 0.45}, "its_width_at_0_K_eV": {"HSE06": 0.21, "DD-r²SCAN": 0.21, "HISS": 0.26, "r²SCAN": 0.19}, "absorbed_light_that_frees_the_carrier_eV": {"HSE06": 1.21, "DD-r²SCAN": 1.17, "HISS": 1.48, "r²SCAN": 0.91}, "direct_multiphonon_cross_section_at_300_K_cm²": {"HSE06": 1.5e-18, "DD-r²SCAN": 6.6e-18, "HISS": 3e-18, "r²SCAN": 4e-17}, "its_range_among_the_hybrids_in_decades": 0.6, "in_HSE06": {"coupling_eV_per_u½Å": 0.0096, "coupling_taken_at": "N_As–Sn_Ga(0)", "Sommerfeld_factor_at_300_K": 1.0, "coefficient_at_300_K_cm³_per_s": 2.4e-11, "cross_section_cm²": {"150 K": 1.3e-20, "450 K": 1.2e-17}, "its_activation_energy_near_300_K_eV": 0.15}}, "agreement_between_methods": {"the_level_lies": {"in the gap's upper half": "HSE06, DD-r²SCAN, HISS and r²SCAN"}, "the_lower_barrier_on_the_curves_is": {"the electron's": "HSE06, DD-r²SCAN and r²SCAN", "neither, within 0.05 eV or both too high": "HISS"}, "the_electron's_capture_is": {"inverted": "HSE06, DD-r²SCAN, HISS and r²SCAN"}, "the_hole's_capture_is": {"inverted": "HSE06, DD-r²SCAN, HISS and r²SCAN"}, "range_of_λ_among_the_hybrids_as_percent_of_its_mean": 38}, "atoms_in_HSE06": {"orbital_that_takes_the_carrier": "By Löwdin's projections at x = 0.5 and one k-point, which can make like atoms differ, it has 22% on Sn1 (mostly s), 14% on N1 (mostly s), 6% on As2 (mostly p), 6% on As1 (mostly p) and 5% on As3 (mostly p), and 13% on the half of the atoms that is furthest from the defect.", "bonds_and_near_distances_that_change_most_Å_from_+1_to_0": ["N1–Sn1 2.197 → 2.397", "Ga2–N1 2.087 → 2.011", "Ga1–N1 2.087 → 2.011", "Ga3–N1 2.087 → 2.015", "As3–Sn1 2.628 → 2.671", "Ga4–As1 2.500 → 2.458"], "columns": "atom | place at x = 0, in Å from the defect's middle | move to x = 1, in Å | moments at x = 0 and 1, in μB | Bader charges likewise", "nearest_atoms": ["N1 | 0.64 -0.64 -0.63 | 0.15 -0.15 -0.15 | 0.00 0.20 | -1.52 -1.51", "Sn1 | -0.64 0.64 0.63 | 0.04 -0.04 -0.02 | 0.00 0.20 | 1.11 0.92", "Ga1 | 1.83 0.59 -1.83 | 0.04 -0.07 -0.04 | 0.00 0.02 | 1.01 1.04", "Ga2 | -0.59 -1.83 -1.83 | 0.07 -0.04 -0.04 | 0.00 0.02 | 1.01 1.04", "Ga3 | 1.83 -1.83 0.59 | 0.03 -0.03 -0.07 | 0.00 0.02 | 1.01 1.04", "As1 | 0.68 2.24 2.24 | -0.05 0.04 0.04 | 0.00 0.08 | -0.78 -0.80", "As2 | -2.24 -0.68 2.24 | -0.04 0.05 0.04 | 0.00 0.08 | -0.78 -0.80", "As3 | -2.25 2.25 -0.68 | -0.02 0.02 0.05 | 0.00 0.07 | -0.78 -0.81", "Ga4 | -0.84 3.65 3.65 | 0.00 0.03 0.03 | 0.00 0.02 | 0.81 0.81"]}, "curves_in_HSE06": {"columns": "x | Q in u½Å | the cell's energy in eV above its own minimum, of N_As–Sn_Ga(+1) | of N_As–Sn_Ga(0). Brackets mark a point that the curve leaves out, as one charge's electrons are changing their state there or before it, and a dash one that wasn't obtained.", "points": ["-2.17 | -5.94 | 2.656 | (3.039)", "-1.69 | -4.62 | 1.445 | (1.839)", "-1.18 | -3.23 | 0.638 | (1.021)", "-0.63 | -1.71 | 0.162 | (0.492)", "0.00 | 0.00 | 0.000 | 0.178", "0.25 | 0.68 | 0.022 | 0.102", "0.50 | 1.37 | 0.087 | 0.047", "0.75 | 2.05 | 0.191 | 0.012", "1.00 | 2.73 | 0.329 | 0.000", "1.87 | 5.11 | 1.042 | 0.155", "2.69 | 7.36 | (1.939) | 0.605", "3.56 | 9.73 | (2.701) | 1.388", "4.53 | 12.38 | – | 2.275"]}, "host_crystal": {"primitive_cell_Å": ["2.8340 -2.8341 0.0000", "-2.8340 0.0000 -2.8340", "2.8340 2.8341 0.0000"], "supercell_matrix": [[3, 6, 3], [3, 0, 3], [3, 0, -3]], "nearest_image_Å": 17, "means_over_directions_in_r²SCAN": {"optical_permittivity": 11.67, "static_permittivity": 13.6, "mean_longitudinal_optical_phonon_meV": 36}, "masses_of_one_band_and_valley_in_HSE06": {"electron": {"density_of_states": 0.061, "harmonic_mean": 0.061}, "hole": {"density_of_states": 0.58, "harmonic_mean": 0.13}}}, "notes_on_the_results": {"notes_with_values_in_HSE06_unless_they_name_another_method": ["In the search for starts this pair at +1 lay above its separated parts at every Fermi level, so there it isn't bound, and would last only while they can't move.", "In this host bonds that should be equal can come out slightly unequal. "]}, "run_times": ["HSE06 relaxation and search for lower electronic states in our DFT code, 3 runs (216 atoms): 41 to 46 s each on one H100.", "HSE06 in our DFT code: both charges' relaxations, the points of both curves, and the searches for lower electronic states (216 atoms): 483 s on one H100.", "HSE06 relaxation of the perfect supercell, and band edges in the primitive cell, in our DFT code (216 atoms): 14 s on one H200.", "HSE06 electron–phonon couplings with the band edges in our DFT code (216 atoms): 495 s on one H100.", "DD-r²SCAN in our DFT code: both charges' relaxations, the points of both curves, and the searches for lower electronic states (216 atoms): 520 s on one H100.", "DD-r²SCAN relaxation of the perfect supercell, and band edges in the primitive cell, in our DFT code (216 atoms): 17 s on one H100.", "HISS in our DFT code: both charges' relaxations, the points of both curves, and the searches for lower electronic states (216 atoms): 576 s on one H100.", "HISS relaxation of the perfect supercell, and band edges in the primitive cell, in our DFT code (216 atoms): 37 s on one H100.", "r²SCAN in our DFT code: both charges' relaxations, the points of both curves, and the searches for lower electronic states (216 atoms): 3,292 s on 32 vCPUs (Intel Xeon 6975P-C).", "r²SCAN relaxation of the perfect supercell, and band edges in the primitive cell, in our DFT code (216 atoms): 69 s on 32 vCPUs (AMD EPYC 9755)."]}